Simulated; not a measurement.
{"formula": "La14AlBi", "space_group": "P4/mmm", "property": "Bader charges", "method": {"name": "r²SCAN, with Bader's analysis of the density", "program": "our DFT code", "known_error": "In our tests on over 100 crystals, our DFT code's and VASP's mean charges of an element differed by 0.01 e in the median, and by about 0.3 e at most, in perchlorates, where our DFT code's match a calculation with all the electrons."}, "notes": ["Sites are numbered by element in the order of the structure's list, and are given only where an element's atoms differ by 0.05 e or more.", "A Bader charge is not an oxidation state: in a salt it's usually smaller, and in an alloy it also counts how the atoms share the space.", "Our own script averages the atoms' charges, and gives any maximum of the density on a bond between two like atoms of a non-metal or metalloid to those atoms.", "Electrons between the atoms, as in an electride, count as an atom's unless the density has a maximum there.", "The values leave out spin–orbit coupling."], "caution": "The crystal's structure or ground state is in some doubt; see the notes after the results.", "structure": {"cell": {"a": 7.283, "c": 10.471}, "sites": [["La", "1a", 0, 0, 0], ["La", "1c", 0.5, 0.5, 0], ["La", "2e", 0, 0.5, 0.5], ["La", "2f", 0, 0.5, 0], ["La", "8r", 0.2444, 0.2444, 0.2604], ["Al", "1b", 0, 0, 0.5], ["Bi", "1d", 0.5, 0.5, 0.5]], "relaxed_in": "r²SCAN", "starting_structure": "a calculated one from the Alexandria database"}, "values": {"mean_charges_e": {"La": 0.23, "Al": -1.58, "Bi": -1.68}, "charges_of_unlike_sites_e": {"La1": -0.23, "La2": -0.09, "La3": 0.4, "La4": 0.05, "La5": 0.33}, "mean_basin_volumes_Å3": {"La": 33.8, "Al": 38.2, "Bi": 44.1}}, "ground_state": {"method": "r²SCAN", "program": "our DFT code", "energy_above_hull_meV_per_atom": 43, "magnetic_order": "antiferromagnetic"}, "notes_on_the_results": {"notes": ["The remaining notes are on the crystal's structure and ground state.", "Only some starts reach its moments, and DFT often gives such a metal moments that the real one lacks, so this one's may not be real."]}, "run_times": {"this_property": ["Our DFT code, r²SCAN single point with Bader charges (32 atoms, 196 k-points, spin-polarised): 10 min on 16 vCPUs (Intel Xeon).", "Our DFT code, r²SCAN single point with Bader charges (32 atoms, 196 k-points, spin-polarised): 22 min on 32 vCPUs (Intel Xeon).", "Together these used 14 vCPU-hours."]}}